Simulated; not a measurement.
{"formula": "MgS", "space_group": "R3m", "property": "surface energy and band edges", "of": {"face": "(1 1 -2 0)", "termination": "MgS, with MgS at 2.01 Å beneath it as cut"}, "method": {"name": "r²SCAN on a slab, with HSE06 for the band edges that are marked so", "program": "dft", "known_error": "In our tests on ten faces, ionisation energies were on average 0.4 eV off in HSE06 and 0.8 in r²SCAN, and up to 1.1 and 1.7 too low (MgO), and seven faces' affinities 0.3 and 0.4 eV off on average, and up to 0.9 and 1.2; the surface energy is untested."}, "notes": ["The band edges are the crystal's own, and leave out the face's states in the gap.", "The cut breaks 8.9 Mg–S (2.45 Å) bonds per nm², for the two new faces together.", "The slab is bare and stoichiometric. A learned potential (PET-OMat) chose its cut and starting positions, from which r²SCAN relaxed it, with its middle held. A reconstruction may have been missed.", "The remaining notes are on the crystal's structure and ground state.", "The gap in r²SCAN is typically 20 to 30% too narrow, by our tests."], "values": {"surface_energy_J_per_m2": 0.65, "ionisation_energy_eV": 6.82, "electron_affinity_eV": 2.67, "ionisation_energy_hse06_eV": 7.21, "electron_affinity_hse06_eV": 2.68, "gap_at_face_eV": 4.01, "filled_surface_states_above_valence_top_eV": 0.14, "tensile_surface_stress_averaged_over_directions_N_per_m": 0.1, "outer_atoms_move_out_from_slab_middle_A": {"S": 0.09, "Mg": -0.35}}, "structure": {"cell": {"a": 4.022, "c": 48.572}, "sites": [["Mg", "3a", 0, 0, 0], ["Mg", "3a", 0, 0, 0.1332], ["Mg", "3a", 0, 0, 0.2663], ["Mg", "3a", 0, 0, 0.3999], ["Mg", "3a", 0, 0, 0.5331], ["S", "3a", 0, 0, 0.0505], ["S", "3a", 0, 0, 0.1837], ["S", "3a", 0, 0, 0.317], ["S", "3a", 0, 0, 0.4505], ["S", "3a", 0, 0, 0.5836]], "relaxed_in": "r²SCAN", "starting_structure": "a calculated one from the Alexandria database", "slab": {"atoms": 90, "thickness_A": 18.1, "surface_cell": {"a": 6.97, "b": 16.36, "gamma": 81.8}}}, "ground_state": {"method": "r²SCAN", "program": "dft", "energy_above_hull_meV_per_atom": 24, "magnetic_order": "none"}, "notes_on_the_results": {"notes": ["The remaining notes are on the crystal's structure and ground state.", "The crystal lies 24 meV per atom above another structure of this formula, a measured one (COD 9008672) in space group Fm-3m."]}, "run_times": {"this_property": ["The learned potential PET-OMat, first guess at the structure, which DFT may not use (10 atoms): 7 s on 4 vCPUs (AMD EPYC).", "The learned potential PET-OMat, screening and relaxations of candidate slabs, 5 runs (at most 128 atoms): from 62 s (1 face) to 5.1 min (14 faces) on 16 vCPUs (AMD EPYC), summing to 11 min.", "r²SCAN relaxation in a fixed cell, 6 runs (cell with vacuum): from 12 s (60 atoms, 3 k-points, 4 steps) to 74 s (100 atoms, 2 k-points, 5 steps) on 16 vCPUs, summing to 3.5 min.", "r²SCAN single point, 24 runs: from 8 s (60 atoms, 2 k-points, cell with vacuum) to 6.0 min (100 atoms, 28 k-points, cell with vacuum) on 16 vCPUs, summing to 33 min.", "r²SCAN single point, 6 runs: from 14 s (10 atoms, 72 k-points) to 45 s (60 atoms, 2 k-points, cell with vacuum) on 4 vCPUs (Intel Xeon), summing to 2.8 min.", "r²SCAN single point with band energies, 3 runs (6 k-points, bands at 17 k-points, cell with vacuum): from 1.8 min to 5.3 min (both of those: 100 atoms) on 16 vCPUs, summing to 11 min.", "r²SCAN single point with band energies, 2 runs (10 atoms, bands at 1 k-point): 8 s (25 k-points) and 9 s (49 k-points) on 4 vCPUs (Intel Xeon).", "HSE06 single point with band energies (10 atoms, 25 k-points, bands at 1 k-point): 9 s on 16 vCPUs (Intel Xeon).", "HSE06 single point, 3 runs (60 atoms, 2 k-points, cell with vacuum): 50 s to 1.9 min each on 16 vCPUs, summing to 4.1 min.", "Together these used 17 vCPU-hours.", "These runs were for 8 cuts of its faces together."]}}